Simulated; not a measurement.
{"material": "amorphous Nb₀.₉B₀.₁O₂.₄ on 4H-SiC", "family": "amorphous insulators on GaN and silicon carbide", "design": {"channel": "4H-SiC", "host": "Nb", "guest": "B", "share": 0.1, "nitrogen": 0}, "what": "one cell of amorphous Nb₀.₉B₀.₁O₂.₄", "formula": "Nb27B3O72", "method": "Quenched from the melt with the learned potential PET-MAD, which also gave the vibrations, and relaxed with its cell in r²SCAN (our DFT code). The gap with vibrations is from one snapshot, so its difference from the gap at rest is noisy. A gap is at Γ. It passes over one filled level for every 20 anions, and up to as many empty ones that are spread over fewer than ten atoms. The number of empty levels that are passed over is 0 in r²SCAN, 0 in HSE06, and in dielectric-dependent PBE0 0 at rest and 1 in the snapshot. So those four gaps may not all end on the same level. With no empty level passed over in each, and the same filled ones, the gaps would be 3.40, 4.40, 5.14 and 4.69 eV. Our DFT code is version 0.2.0, and VASP is version 6.6.1, in our patched build r10. PET-MAD gives forces in two ways, as the gradient of its energy and by a quicker direct prediction, which needn't agree with it. This cell was quenched with the gradient, and the glasses in the method's own check against measurements with the direct forces. The optical permittivity is from r²SCAN in VASP.", "check_against_measurements": {"summary": "Barriers for holes were compared with 18 photoemission values from three groups, mostly of simple oxides on GaN. A change of insulator within one group's values was 0.63 eV off, against 1.03 eV for predicting no change, but among the metal oxides alone it was hardly better than predicting no change. Barriers for electrons failed the same check (1.6 eV off, no better than no change), and oxynitrides, the interface's own dipole and the other properties are unchecked.", "properties": {"barrier for holes": {"bar": "missed, with an error in a change of 0.63 eV, where 0.5 was allowed and predicting no change gives 1.03", "least_change_taken_as_resolved": "0.65 eV"}}, "failed": {"barrier for electrons": "an error in a change of 1.63 eV, against a bar of 0.50 and 1.60 for predicting no change"}}, "known_limit": "Against 12 measured cases on GaN and SiC, ten of this method's conduction edges were within about 0.8 eV, as often high as low. MgO's was about 3 eV too low, and that of an oxide of Al and Ti 1.5 eV too high. So a change in the barrier for electrons between insulators was no better than predicting none.", "caveats": ["By our own rule, a cell is partly crystallised if its cations' strongest Bragg peak is over half a perfect crystal's. Glassy ones have 0.15 to 0.4 of it, and some lie between.", "The hybrid's gaps of these glasses can miss those of real films by about 2 eV either way. Silica's is 9.9 eV against a measured 8.9 (Afanas'ev and Stesmans, 2000), and MgO's barriers on GaN are 2.3 eV for holes and 0.1 for electrons, against a measured 1.2 and 2.8 (Supardan and colleagues, 2019)."], "quench_ps": 14.7, "partly_crystallised": false, "density_g_cm3": 3.628, "optical_permittivity_zz": 4.042, "gap_ev": {"r2scan": 3.396, "hse06": 4.399, "dielectric_dependent_pbe0": 5.136, "dielectric_dependent_pbe0_with_vibrations": 4.907}, "cations": {"B": {"anions_around": 3.0, "median_bond_angstrom": 1.365}, "Nb": {"anions_around": 5.111, "median_bond_angstrom": 1.932}}, "largest_force_left_ev_angstrom": 0.047, "structure_from_learned_potential": {"lattice_angstrom": [[11.944, 0.0, 0.0], [0.0, 11.944, 0.0], [0.0, 0.0, 11.944]], "sites_fractional": [["O", 0.3157, 0.4929, 0.741], ["O", 0.9979, 0.5958, 0.797], ["O", 0.8918, 0.9553, 0.2302], ["O", 0.6194, 0.5803, 0.0402], ["Nb", 0.3527, 0.6446, 0.7222], ["O", 0.9064, 0.1889, 0.3431], ["O", 0.9926, 0.7705, 0.1639], ["O", 0.4076, 0.8119, 0.0349], ["O", 0.8774, 0.451, 0.8608], ["Nb", 0.8462, 0.2147, 0.6772], ["B", 0.8493, 0.2605, 0.4117], ["Nb", 0.2932, 0.7857, 0.4606], ["O", 0.7, 0.5115, 0.2462], ["O", 0.6197, 0.9356, 0.5544], ["Nb", 0.661, 0.65, 0.6816], ["O", 0.0322, 0.8208, 0.6732], ["O", 0.8144, 0.2186, 0.8401], ["Nb", 0.1062, 0.6694, 0.15], ["O", 0.5091, 0.6751, 0.7118], ["O", 0.8649, 0.1662, 0.1075], ["O", 0.5377, 0.9633, 0.3471], ["O", 0.1303, 0.3052, 0.0707], ["O", 0.6448, 0.1405, 0.0019], ["O", 0.3105, 0.4127, 0.9432], ["Nb", 0.1699, 0.4352, 0.0085], ["O", 0.0763, 0.4324, 0.8777], ["Nb", 0.4765, 0.127, 0.0114], ["Nb", 0.6287, 0.385, 0.3189], ["O", 0.7322, 0.7291, 0.1751], ["O", 0.3101, 0.234, 0.7606], ["O", 0.1366, 0.1831, 0.8721], ["O", 0.3138, 0.4237, 0.3815], ["O", 0.3415, 0.1165, 0.3571], ["O", 0.5642, 0.152, 0.4651], ["Nb", 0.1624, 0.2027, 0.692], ["Nb", 0.7576, 0.5267, 0.9576], ["O", 0.7927, 0.0771, 0.6484], ["B", 0.363, 0.7358, 0.1048], ["Nb", 0.2155, 0.038, 0.4227], ["Nb", 0.6233, 0.0829, 0.5994], ["O", 0.7004, 0.6028, 0.8293], ["O", 0.1179, 0.7458, 0.4485], ["Nb", 0.0431, 0.6193, 0.4311], ["O", 0.2275, 0.9897, 0.9933], ["O", 0.5619, 0.2563, 0.2657], ["Nb", 0.6032, 0.8235, 0.4306], ["Nb", 0.3137, 0.8766, 0.9163], ["Nb", 0.9433, 0.6981, 0.6908], ["Nb", 0.1808, 0.8915, 0.7092], ["O", 0.4813, 0.265, 0.9159], ["O", 0.087, 0.0535, 0.3406], ["O", 0.3018, 0.6609, 0.3468], ["O", 0.5297, 0.0931, 0.7077], ["O", 0.4254, 0.6542, 0.156], ["O", 0.4385, 0.0052, 0.9352], ["O", 0.49, 0.0813, 0.1616], ["O", 0.1953, 0.1422, 0.5421], ["O", 0.5294, 0.4172, 0.7634], ["O", 0.0725, 0.0943, 0.1217], ["O", 0.1381, 0.5138, 0.4929], ["O", 0.498, 0.4886, 0.2504], ["O", 0.2493, 0.5016, 0.1504], ["Nb", 0.4947, 0.1063, 0.3223], ["Nb", 0.3931, 0.3499, 0.8211], ["O", 0.0823, 0.5768, 0.0315], ["Nb", 0.6011, 0.6208, 0.1885], ["O", 0.6552, 0.715, 0.5342], ["O", 0.6763, 0.2633, 0.6396], ["O", 0.2769, 0.8965, 0.3522], ["O", 0.0002, 0.2192, 0.6987], ["O", 0.7679, 0.3254, 0.3643], ["O", 0.3538, 0.5792, 0.5521], ["O", 0.08, 0.5809, 0.2764], ["O", 0.3351, 0.9156, 0.7664], ["O", 0.2562, 0.7442, 0.638], ["O", 0.3264, 0.1855, 0.0445], ["O", 0.1833, 0.3438, 0.6235], ["O", 0.1389, 0.0372, 0.7153], ["O", 0.4403, 0.8023, 0.4893], ["O", 0.9004, 0.6831, 0.3526], ["Nb", 0.2874, 0.4419, 0.5398], ["Nb", 0.5759, 0.3805, 0.6158], ["O", 0.1629, 0.8413, 0.8588], ["O", 0.2203, 0.9238, 0.5424], ["O", 0.3281, 0.707, 0.8591], ["O", 0.5661, 0.722, 0.314], ["Nb", 0.1804, 0.1401, 0.0104], ["O", 0.7975, 0.7458, 0.7038], ["Nb", 0.3445, 0.5343, 0.2681], ["Nb", 0.9584, 0.0905, 0.2277], ["O", 0.4181, 0.3509, 0.5899], ["B", 0.9818, 0.4908, 0.8468], ["O", 0.8684, 0.2654, 0.5238], ["O", 0.6782, 0.5053, 0.6259], ["O", 0.5735, 0.4207, 0.4564], ["O", 0.8526, 0.6097, 0.0245], ["Nb", 0.7725, 0.2236, 0.9931], ["O", 0.94, 0.616, 0.5612], ["O", 0.2464, 0.7402, 0.1215], ["O", 0.747, 0.8545, 0.3655], ["Nb", 0.8457, 0.7895, 0.2582], ["O", 0.7371, 0.369, 0.0255]]}, "structure_after_r2scan": {"lattice_angstrom": [[11.837, -0.002, -0.42], [-0.002, 11.932, 0.042], [-0.42, 0.042, 11.983]], "sites_fractional": [["O", 0.4073, 0.507, 0.7883], ["O", 0.0107, 0.578, 0.7801], ["O", 0.8769, 0.9616, 0.2228], ["O", 0.6073, 0.5766, 0.0392], ["Nb", 0.3709, 0.6525, 0.7318], ["O", 0.8992, 0.1891, 0.3282], ["O", 0.9761, 0.7804, 0.1475], ["O", 0.4008, 0.8148, 0.0448], ["O", 0.8453, 0.4885, 0.8387], ["Nb", 0.8577, 0.2133, 0.6729], ["B", 0.8556, 0.2585, 0.4044], ["Nb", 0.2923, 0.7903, 0.4519], ["O", 0.6972, 0.5231, 0.2526], ["O", 0.637, 0.9268, 0.5583], ["Nb", 0.658, 0.6601, 0.6927], ["O", 0.0446, 0.8063, 0.6579], ["O", 0.8262, 0.2271, 0.8329], ["Nb", 0.0901, 0.6797, 0.1298], ["O", 0.5105, 0.7172, 0.7047], ["O", 0.8614, 0.1749, 0.0948], ["O", 0.5396, 0.9637, 0.356], ["O", 0.1264, 0.2941, 0.0729], ["O", 0.6382, 0.1506, 0.9807], ["O", 0.2683, 0.4088, 0.9165], ["Nb", 0.1528, 0.429, 0.0062], ["O", 0.0277, 0.4143, 0.894], ["Nb", 0.4799, 0.1341, 0.0304], ["Nb", 0.6349, 0.3955, 0.3322], ["O", 0.7145, 0.7406, 0.1633], ["O", 0.3252, 0.2316, 0.7691], ["O", 0.1516, 0.1754, 0.872], ["O", 0.3143, 0.4176, 0.3744], ["O", 0.3439, 0.1185, 0.3534], ["O", 0.5606, 0.1443, 0.4825], ["Nb", 0.1713, 0.1937, 0.7018], ["Nb", 0.7466, 0.5413, 0.9581], ["O", 0.8135, 0.0698, 0.6588], ["B", 0.3516, 0.7367, 0.1077], ["Nb", 0.2167, 0.0493, 0.422], ["Nb", 0.6412, 0.0719, 0.6106], ["O", 0.6874, 0.6529, 0.8493], ["O", 0.1234, 0.727, 0.4451], ["Nb", 0.0363, 0.6102, 0.4093], ["O", 0.2234, 0.9851, 0.0002], ["O", 0.5645, 0.2629, 0.2906], ["Nb", 0.6072, 0.818, 0.4319], ["Nb", 0.3123, 0.887, 0.9212], ["Nb", 0.955, 0.6836, 0.6728], ["Nb", 0.1912, 0.8884, 0.6986], ["O", 0.4656, 0.2931, 0.9727], ["O", 0.0847, 0.0644, 0.3353], ["O", 0.308, 0.6531, 0.3542], ["O", 0.5588, 0.0762, 0.722], ["O", 0.4133, 0.6492, 0.1539], ["O", 0.4319, 0.0153, 0.9496], ["O", 0.5219, 0.0867, 0.173], ["O", 0.206, 0.1512, 0.5394], ["O", 0.55, 0.3383, 0.7783], ["O", 0.0635, 0.0817, 0.1137], ["O", 0.1189, 0.4818, 0.4568], ["O", 0.4961, 0.4901, 0.2579], ["O", 0.2452, 0.4895, 0.1427], ["Nb", 0.4994, 0.1088, 0.3344], ["Nb", 0.4032, 0.3499, 0.8402], ["O", 0.0814, 0.5844, 0.0111], ["Nb", 0.5908, 0.6232, 0.1852], ["O", 0.6556, 0.7041, 0.535], ["O", 0.6934, 0.2568, 0.6306], ["O", 0.2712, 0.9006, 0.3458], ["O", 0.0154, 0.2335, 0.7002], ["O", 0.7844, 0.3418, 0.3646], ["O", 0.309, 0.5575, 0.5929], ["O", 0.0812, 0.5896, 0.2544], ["O", 0.3366, 0.9282, 0.7707], ["O", 0.2742, 0.7568, 0.6322], ["O", 0.3249, 0.1708, 0.0732], ["O", 0.1928, 0.3452, 0.6329], ["O", 0.1377, 0.0377, 0.6992], ["O", 0.4442, 0.8004, 0.4815], ["O", 0.899, 0.6783, 0.3295], ["Nb", 0.2655, 0.4279, 0.5282], ["Nb", 0.5724, 0.3656, 0.626], ["O", 0.1644, 0.847, 0.8481], ["O", 0.2193, 0.9288, 0.5327], ["O", 0.3322, 0.7159, 0.8585], ["O", 0.5646, 0.7253, 0.3085], ["Nb", 0.1779, 0.1385, 0.02], ["O", 0.8121, 0.7285, 0.6979], ["Nb", 0.3395, 0.5292, 0.2673], ["Nb", 0.9523, 0.093, 0.2168], ["O", 0.4202, 0.3538, 0.5811], ["B", 0.9598, 0.4926, 0.8404], ["O", 0.8788, 0.2444, 0.5161], ["O", 0.6387, 0.5081, 0.6693], ["O", 0.599, 0.4262, 0.4727], ["O", 0.8509, 0.5971, 0.0465], ["Nb", 0.7685, 0.2324, 0.9755], ["O", 0.9435, 0.6054, 0.541], ["O", 0.2367, 0.7449, 0.1241], ["O", 0.7506, 0.846, 0.365], ["Nb", 0.8357, 0.7963, 0.2463], ["O", 0.7334, 0.3777, 0.0049]]}, "run_times": ["r²SCAN and HSE06 on the channel's crystal in our DFT code (8 atoms): 8 s on 16 vCPUs (Intel Xeon).", "melt and quench of the insulator on the channel with PET-MAD, 10 runs (275 atoms): 744 to 1,250 s each on 16 vCPUs (AMD EPYC, Intel Xeon).", "r²SCAN relaxation of the stack in our DFT code, 10 runs (371 atoms): 296 to 880 s each on 16 vCPUs (Intel Xeon).", "melt, quench and vibrations of the glass with PET-MAD, on its energy's gradient, 6 runs (102 atoms): 3,008 to 3,719 s each on 4 vCPUs (AMD EPYC).", "r²SCAN relaxation of the glass in our DFT code, 6 runs (102 atoms): 247 to 1,362 s each on 16 vCPUs (AMD EPYC, Intel Xeon).", "levels of the glass in our DFT code, once with HSE06 and twice with dielectric-dependent PBE0, 6 runs (102 atoms): 253 to 508 s each on 16 vCPUs (AMD EPYC)."]}